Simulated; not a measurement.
{"formula": "Ti5SnSi2", "space_group": "I4/mcm", "property": "magnetic moments under pressure", "method": {"name": "r²SCAN, from cells of slightly less and more volume with the shape and atoms relaxed, at 0 K", "program": "dft", "known_error": "In our tests of r²SCAN on three strongly magnetic metals, the net moment's fall with pressure was within 12% of the measured one in two of them, but three times too small in YFe₂, and in 29 crystals whose d ln m/d ln V was 1 or more, another meta-GGA found no magnetic order in half, and typically differed by a factor of two in the rest."}, "notes": ["The values leave out spin–orbit coupling.", "The remaining notes are on the crystal's structure and ground state.", "r²SCAN can give a metal moments that are too large, or that the real one lacks, and can choose the wrong order."], "values": {"log_moment_slope_with_log_volume": 3.31, "hydrostatic_bulk_modulus_GPa": 122}, "structure": {"cell": {"a": 6.682, "c": 11.927}, "sites": [["Ti", "4c", 0, 0, 0], ["Ti", "16l", 0.1639, 0.6639, 0.1427], ["Sn", "4a", 0, 0, 0.25], ["Si", "8h", 0.3696, 0.8696, 0]], "relaxed_in": "r²SCAN", "starting_structure": "a calculated one from the Alexandria database"}, "ground_state": {"method": "r²SCAN", "program": "dft", "energy_above_hull_meV_per_atom": 34, "magnetic_order": "antiferromagnetic"}, "notes_on_the_results": {"notes": ["With 2% less and more volume (steps of 0.02 in ln V), and the shape and atoms relaxed, in the same magnetic order, the pressure changes by +2.55 and −2.34 GPa, which is a bulk modulus of 122 GPa. Each 1% of volume changes a by 0.26% and c by 0.49%.", "The integral of the spin density's size, which is 0.41 μB per atom, changes by −6.61% when squeezed and by +6.61% when stretched, so d ln m/d ln V is 3.31."]}, "run_times": {"this_property": ["r²SCAN relaxation in a fixed cell, 5 runs (32 atoms, 192 k-points, spin-polarised): from 54 s (1 step) to 4.1 min (4 steps) on 16 vCPUs (Intel Xeon), summing to 12 min."]}}